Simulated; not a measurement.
{"formula": "Sr3IrIn3", "space_group": "C2/m", "property": "orbital make-up of the electronic states", "method": {"name": "r²SCAN, with Löwdin's projections of the states", "program": "our DFT code", "known_error": "In our tests on 61 crystals, our DFT code and VASP agreed within 0.05 eV on a centre and 1 point on a share nine times in ten, but another choice of orbitals often changes a share by 10 to 60% of itself, and typically moves a centre by 0.1 eV, or by 0.3 for an early metal's d and 0.7 for a metal's p."}, "notes": ["Our DFT code projects the states on free atoms' orbitals, made orthogonal by Löwdin's method, and our own script averages over energy, so counts and shares are approximate.", "A shell's centre is the mean energy of the middle 80% of its filled states, over all its element's atoms, and its marks are the means around their 10% and 90% points. Its count includes its share of the bonds, so a formally empty shell has one too.", "Energies are from the Fermi level, and states are counted down to −12 eV, or −17 for In 5s and In 5p. A shell may have gaps between its marks, so its centre is a mean and needn't be a level. Weight in a distant band can pull a mark far out, and the centre too.", "Densities of states are of both spins, and are converged to about 5%, except beside narrow peaks and in dips. Those at the Fermi level are averaged over about 0.1 eV, so beside a steep edge they take in its tail.", "The rest of the states lies in shells that aren't named, such as most elements' outer s, or in no orbital, as between the atoms. Most metals' empty p shells aren't projected on, so their neighbours' counts and shares take in part of that weight.", "The empty d shell of Sr is projected on for the shares, and not for the counts.", "The d shell of Sr is wide enough to take in part of the neighbours' states, so its weight at the Fermi level can be too high.", "These states are calculated without spin–orbit coupling, which would split In 5p and Ir 5d."], "structure": {"cell": {"a": 12.345, "b": 4.352, "c": 16.804, "beta": 107.39}, "sites": [["Sr", "4i", 0.0173, 0, 0.3899], ["Sr", "4i", 0.1147, 0, 0.9194], ["Sr", "4i", 0.245, 0, 0.2483], ["Ir", "4i", 0.287, 0, 0.6208], ["In", "4i", 0.32, 0, 0.4622], ["In", "4i", 0.3952, 0, 0.9209], ["In", "4i", 0.4692, 0, 0.7619]], "relaxed_in": "r²SCAN", "starting_structure": "a calculated one from the Alexandria database"}, "values": {"filled_shells": {"Ir 5d": {"electrons_per_atom": 8.4, "centre_eV": -1.96, "lower_mark_eV": -3.1, "upper_mark_eV": -1.0}, "In 5s": {"electrons_per_atom": 1.5, "centre_eV": -5.36, "lower_mark_eV": -7.1, "upper_mark_eV": -2.2}, "In 5p": {"electrons_per_atom": 2.6, "centre_eV": -1.74, "lower_mark_eV": -4.6, "upper_mark_eV": -0.3}}, "states_at_the_fermi_level_per_eV_per_atom": 0.6, "mean_states_per_eV_per_atom_in_ranges_from_the_fermi_level": {"−1.5 to 0 eV": 0.65, "−0.3 to 0 eV": 0.66, "0 to 0.3 eV": 0.55, "0 to 1.5 eV": 0.62}, "shares_at_the_fermi_level_percent": {"In 5p": 48, "Sr 4d": 29, "Ir 5d": 13, "In 5s": 3, "the rest": 7}, "states_at_the_fermi_level_per_eV_per_atom_of_its_element": {"Sr 4d": 0.41, "Ir 5d": 0.55, "In 5s": 0.039, "In 5p": 0.66}}, "ground_state": {"method": "r²SCAN", "program": "our DFT code", "energy_above_hull_meV_per_atom": 37, "magnetic_order": "none"}, "notes_on_the_results": {"notes": ["Within 1.5 eV of the Fermi level the density of states, per eV and atom and averaged over about 0.1 eV, is highest (0.89) at −1.45 eV. Within 1.5 eV of the Fermi level it is lowest (0.46) at +0.70 eV."]}, "run_times": {"this_property": ["Our DFT code, r²SCAN single point with density of states, 2 runs (14 atoms, 9×9×9 k-mesh, 16×16×16 k-mesh for the density of states): 7.3 to 8.5 min each on 16 vCPUs (Intel Xeon).", "Of these, the runs added for the analysis of the shells (methods run: r²SCAN) used 2.3 vCPU-hours.", "Of these, the runs added for the analysis of the Fermi level (methods run: r²SCAN) used 1.9 vCPU-hours.", "A calculation may also rest on runs that weren't added for it."]}}